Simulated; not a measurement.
{"formula": "C10H12ClNO2", "space_group": "P-1", "property": "spin–orbit splittings at the band edges", "method": {"name": "r²SCAN with spin–orbit coupling", "program": "dft", "known_error": "In our tests on 11 semiconductors with no atom heavier than tellurium, r²SCAN's split-off energies were typically 5% under the measured ones (in Carrier and Wei, arXiv:cond-mat/0403409), while its gaps are usually too narrow, and its spin splittings have had only one test against measurement (Sakano et al., arXiv:1205.3005)."}, "notes": ["The bands, and so the gap, were made self-consistent with spin–orbit coupling, with no atom moved.", "The crystal has an inversion, which with time reversal keeps every level twofold, so no band's spins are split.", "Coordinates of k are in the reciprocal axes of the conventional cell.", "The remaining notes are on the crystal's structure and ground state.", "In a crystal of molecules, the gap in r²SCAN+rVV10 was typically 35 to 45% narrower than by G₀W₀ in our tests."], "values": {"r²SCAN_gap_without_the_coupling_eV": 3.34, "r²SCAN_gap_with_the_coupling_eV": 3.34, "valence_top_at": "zone-boundary point k = (0.5, 0, 0)", "conduction_bottom_at": "zone-boundary point k = (0, 0.5, 0)", "valence_spin_splitting_meV": 0, "valence_spin_splitting_coefficient_α_eV_Å": 0, "conduction_spin_splitting_meV": 0, "conduction_spin_splitting_coefficient_α_eV_Å": 0}, "structure": {"cell": {"a": 5.216, "b": 7.132, "c": 13.831, "alpha": 78.28, "beta": 89.35, "gamma": 74.32}, "sites": [["C", "2i", 0.0183, 0.4764, 0.1803], ["C", "2i", 0.0188, 0.6309, 0.6432], ["C", "2i", 0.016, 0.9599, 0.8751], ["C", "2i", 0.0425, 0.7637, 0.4654], ["C", "2i", 0.1298, 0.3662, 0.2714], ["C", "2i", 0.1432, 0.0971, 0.6172], ["C", "2i", 0.1885, 0.954, 0.7876], ["C", "2i", 0.2459, 0.4092, 0.827], ["C", "2i", 0.2831, 0.5108, 0.6522], ["C", "2i", 0.3959, 0.4004, 0.7438], ["H", "2i", 0.0396, 0.8925, 0.1075], ["H", "2i", 0.1243, 0.6216, 0.4425], ["H", "2i", 0.1344, 0.4719, 0.1149], ["H", "2i", 0.1649, 0.0809, 0.1389], ["H", "2i", 0.1237, 0.8535, 0.9394], ["H", "2i", 0.2123, 0.8252, 0.4727], ["H", "2i", 0.282, 0.1614, 0.4459], ["H", "2i", 0.2532, 0.8058, 0.771], ["H", "2i", 0.3338, 0.274, 0.2782], ["H", "2i", 0.3632, 1.0067, 0.7967], ["H", "2i", 0.4035, 0.5048, 0.5879], ["H", "2i", 0.3992, 0.6901, 0.2501], ["O", "2i", 0.0272, 0.0875, 0.7029], ["O", "2i", 0.3698, 0.0039, 0.6059], ["N", "2i", 0.1007, 0.2595, 0.4459], ["Cl", "2i", 0.389, 0.2756, 0.9426]], "relaxed_in": "r²SCAN+rVV10", "starting_structure": "a measured one from the Crystallography Open Database"}, "ground_state": {"method": "r²SCAN+rVV10", "program": "dft", "energy_above_hull_meV_per_atom": 218, "magnetic_order": "none"}, "notes_on_the_results": {"notes": ["Without the coupling, neither edge is a threefold level that lies clear of the other bands, so no split-off energy is given.", "The remaining notes are on the crystal's structure and ground state.", "Its volume ends 9% smaller than in the measured structure from which it began. The calculation leaves out thermal and zero-point expansion."]}, "run_times": {"this_property": ["r²SCAN single point, 2 runs (52 atoms): 11 s (24 k-points) and 23 s (100 k-points) on 16 vCPUs.", "r²SCAN single point with band energies, 3 runs (52 atoms, 24 k-points): from 9 s (bands at 15 k-points) to 18 s (bands at 83 k-points) on 16 vCPUs (AMD EPYC), summing to 40 s.", "r²SCAN+SOC single point with band energies (52 atoms, 24 k-points, with a search for the band edges over many further k-points): 19 s on 16 vCPUs (AMD EPYC).", "Together these used 25 vCPU-minutes."]}}